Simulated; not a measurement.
{"formula": "MgCu2", "space_group": "Fd-3m", "property": "the elastic constants, and the bulk, shear and Young's moduli", "method": {"name": "small strains, starting from the crystal as relaxed in vdW-DF2", "program": "VASP 6.6.1", "run_in": "vdW-DF2", "as_run": ["The strained cells have a Gaussian smearing of 0.1 eV, on a k-mesh whose supercell is about 100 Å across.", "VASP strained the relaxed crystal, in vdW-DF2."], "in_general": "The cell is strained slightly along each independent direction, its atoms are relaxed, and the elastic constants are read from the stresses, in the ground state's own method and magnetic order. The moduli are Hill's means for a dense polycrystal at 0 K. They say how a perfect crystal gives at first, and nothing of when it yields or breaks. Our DFT code, VASP or ABINIT gives the forces and stresses, and our own scripts fit the constants to them. Outside our DFT code they also relax the atoms, and they correct VASP's stress for its cutoff."}, "notes": ["VASP strained the relaxed crystal, in vdW-DF2."], "structure": {"origin_choice": 2, "cell": {"a": 7.214}, "sites": [["Mg", "8a", 0.125, 0.125, 0.125], ["Cu", "16d", 0.5, 0.5, 0.5]], "relaxed_in": "vdW-DF2", "starting_structure": "a measured one from the Crystallography Open Database"}, "values": {"bulk_modulus_in_GPa": 74, "shear_modulus_in_GPa": 27, "Young's_modulus_in_GPa": 71}, "notes_on_the_results": {"notes": ["Elastic constants in GPa (atoms relaxed under strains of about 2%): C₁₁ = 99.0, C₁₂ = 61.3, C₄₄ = 33.4.", "A polycrystal, by Hill's mean: bulk modulus 73.8 GPa, shear modulus 26.5 GPa, Young's modulus 71.1 GPa, Poisson's ratio 0.34.", "The strained cells have a Gaussian smearing of 0.1 eV, on a k-mesh whose supercell is about 100 Å across. A Gaussian smearing of 0.1 eV, as here, can hide a softness that comes from flat bands at the Fermi level, and this calculation tests neither that width nor its k-mesh."]}, "run_times": {"this_calculation": ["The learned potential PET-OMat, finite-difference Hessian to precondition DFT's relaxation, 2 runs (6 atoms): 6 to 7 s each on 4 vCPUs (AMD EPYC).", "VASP, vdW-DF2 relaxation in a fixed cell for the elastic constants, 2 runs (6 atoms, 20×20×20 k-mesh, 3 steps): 43 to 47 min each on 16 vCPUs.", "Together these used 24 vCPU-hours."]}}